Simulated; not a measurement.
{"formula": "SrFe2In9", "space_group": "P6/mmm", "property": "magnetic ground state among collinear orders", "method": {"name": "r²SCAN", "program": "dft", "known_error": "On metals of V to Ni other than oxides and halides in our tests, it told rightly whether a magnet has a net moment or is an antiferromagnet in 82 of 96, made strong magnets' net moments 14% too large on average, and gave moments to 13 of 22 that have no magnetic order. Its competing phases and elements may have used any of our builds. Put on one zero, their energies agreed within 0.13 meV per atom in nine of ten, but about one magnetic run in fifty ended in another state."}, "notes": ["The moments are spins alone, and a site's is that within a sphere whose radius is about 0.4 of its atom's shortest bond.", "A label such as In1 counts that element's sites, in the structure's order.", "r²SCAN puts the magnetic metals Cr, Fe and Co too low in energy beside many of their compounds, so one that has been made can seem unstable, most of all where that element is among its competing phases.", "Plain r²SCAN's moments in the antiferromagnetic metals that we tested were about right where the measured ones are large, but 1 to 2 μB too high where those are about 2 μB or less. Plain r²SCAN also gives moments, small or large, to many metals that have no magnetic order."], "caution": "Some of these results are doubtful; see the notes after them.", "structure": {"cell": {"a": 8.919, "c": 4.177}, "sites": [["Sr", "1a", 0, 0, 0], ["Fe", "2c", "1/3", "2/3", 0], ["In", "3f", 0.5, 0, 0], ["In", "6m", 0.2053, 0.4106, 0.5]], "relaxed_in": "r²SCAN", "starting_structure": "a guess, made by putting other elements into a structure that a learned potential had relaxed, and scaling its cell"}, "values": {"magnetic_order": "antiferromagnetic", "kind_of_order_is_decided_in_this_method": true, "net_moment_μB_per_formula_unit": 0.0, "site_moments_μB": {"Fe": [2.31, -2.31], "In1": [0.04, -0.04, 0.0]}, "list_of_orders": [{"order": "the ground state's order (spins opposed in none of the Fe–Fe pairs at 4.18 Å and 2/3 at 5.15 Å)", "energy_meV_per_magnetic_atom": -102}, {"order": "spins opposed in none of the Fe–Fe pairs at 4.18 Å and all at 5.15 Å", "energy_meV_per_magnetic_atom": -79}, {"order": "spins opposed in none of the Fe–Fe pairs at 4.18 Å and 1/3 at 5.15 Å", "energy_meV_per_magnetic_atom": -74}, {"order": "spins opposed in all of the Fe–Fe pairs at 4.18 Å and none at 5.15 Å", "energy_meV_per_magnetic_atom": -59}, {"order": "parallel spins", "energy_meV_per_magnetic_atom": 0}]}, "ground_state": {"method": "r²SCAN", "program": "dft", "energy_above_hull_meV_per_atom": 95}, "notes_on_the_results": {"notes": ["By their coarse meshes of k-points, the list's energies can be several meV off.", "Spins are parallel out to 4.18 Å, and opposed in 2/3 of the Fe–Fe pairs at 5.15 Å and in 2/3 at 6.63 Å. The spins form alternating (110) layers, 4.5 Å apart.", "This is the lowest state found from 14 collinear starts. The list's distances and energies, per Fe, are from rougher runs with fewer k-points, on the structure relaxed from parallel spins. With the full k-points, and relaxed only where that promised a gain, this state lies 101 meV per Fe below parallel spins. Relaxing this order promised next to no gain, so its structure is the one to which the parallel start relaxed. The list leaves out further states, from −22 up."]}}